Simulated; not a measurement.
{"formula": "ZrGeMoO6", "space_group": "P4_2nm", "property": "Bader charges", "method": {"name": "r²SCAN+U (U = 2.7 eV on Mo), with Bader's analysis of the density", "program": "our DFT code", "known_error": "In our tests on over 100 crystals, our DFT code's and VASP's mean charges of an element differed by 0.01 e in the median, and by about 0.3 e at most, in perchlorates, where our DFT code's match a calculation with all the electrons."}, "notes": ["A Bader charge is not an oxidation state: in a salt it's usually smaller, and in an alloy it also counts how the atoms share the space.", "Our own script averages the atoms' charges, and gives any maximum of the density on a bond between two like atoms of a non-metal or metalloid to those atoms.", "The remaining notes are on the crystal's structure and ground state.", "The gap in r²SCAN+U may be too narrow, but a U on Mo or W can also open a gap in a crystal that is really a metal.", "r²SCAN+U can choose the wrong magnetic order, or give one to a crystal that really has none."], "structure": {"cell": {"a": 4.662, "c": 9.286}, "sites": [["Zr", "2a", 0, 0, 0], ["Ge", "2a", 0, 0, 0.3377], ["Mo", "2a", 0, 0, 0.6719], ["O", "4c", 0.1856, 0.1856, 0.4945], ["O", "4c", 0.1943, 0.1943, 0.1827], ["O", "4c", 0.2125, 0.2125, 0.8356]], "relaxed_in": "r²SCAN+U (U = 2.7 eV on Mo)", "starting_structure": "a calculated one from the Alexandria database"}, "values": {"mean_charges_e": {"Zr": 2.71, "Ge": 2.56, "Mo": 2.4, "O": -1.28}, "mean_basin_volumes_Å3": {"Zr": 9.9, "Ge": 6.2, "Mo": 10.7, "O": 12.4}}, "ground_state": {"method": "r²SCAN+U", "program": "our DFT code", "energy_above_hull_meV_per_atom": 95, "magnetic_order": "antiferromagnetic"}, "run_times": {"this_property": ["Our DFT code, r²SCAN+U single point with Bader charges (36 atoms, 100 k-points, spin-polarised): 42 s on 16 vCPUs (AMD EPYC)."]}}